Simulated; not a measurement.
{"formula": "SrPt2Sb2", "space_group": "P4/nmm", "property": "surface energy and work function", "of": {"face": "(1 0 0)", "termination": "SrPt2Sb2, with SrPt2Sb2 at 2.36 Å beneath it as cut"}, "method": {"name": "r²SCAN on a slab", "program": "dft", "known_error": "In our r²SCAN tests, work functions were 0.2 eV too low on average and up to 0.7 (37 faces of 16 crystals), and five elements' mean surface energies within 21% of measurement; compounds' are untested."}, "notes": ["The surface stress is rough: in our test on one face of a metal, it went from 0.8 to 1.9 N/m with the mesh and the thickness.", "The slab is bare and stoichiometric. A learned potential (PET-OMat) chose its cut and starting positions, from which r²SCAN relaxed it, with its middle held. A reconstruction may have been missed, and no other thickness was tried.", "The values leave out spin–orbit coupling."], "caution": "Some of these results are doubtful; see the notes after them.", "values": {"surface_energy_J_per_m2": 0.6, "work_function_eV": 3.98, "tensile_surface_stress_averaged_over_directions_N_per_m": 1.9, "outer_atoms_move_out_from_slab_middle_A": {"Sr": -0.17, "Pt": {"least": -0.4, "greatest": -0.17}, "Sb": 0.21}}, "structure": {"origin_choice": 2, "cell": {"a": 4.71, "c": 10.55}, "sites": [["Sr", "2c", 0.25, 0.25, 0.2402], ["Pt", "2a", 0.75, 0.25, 0], ["Pt", "2c", 0.25, 0.25, 0.6239], ["Sb", "2b", 0.75, 0.25, 0.5], ["Sb", "2c", 0.25, 0.25, 0.8743]], "relaxed_in": "r²SCAN", "starting_structure": "a calculated one from the Materials Cloud three-dimensional crystals database, as copied in the data set Massive Atomic Diversity", "slab": {"atoms": 30, "thickness_A": 14.1, "surface_cell": {"a": 4.71, "b": 10.55, "gamma": 90.0}}}, "ground_state": {"method": "r²SCAN", "program": "dft", "energy_above_hull_meV_per_atom": 2, "magnetic_order": "none"}, "notes_on_the_results": {"notes": ["Relaxed in a learned potential, the crystal itself gains a little by distorting, which may have lowered this surface energy by up to 0.03 J/m².", "The cut breaks 12.1 Sr–Pt (3.46 to 3.63 Å), 12.1 Sr–Sb (3.54 to 3.61 Å) and 8.1 Pt–Sb (2.69 to 2.70 Å) bonds per nm², for the two new faces together."]}, "run_times": {"this_property": ["The learned potential PET-OMat, first guess at the structure, which DFT may not use (10 atoms): 11 s on 4 vCPUs (AMD EPYC).", "The learned potential PET-OMat, screening and relaxations of candidate slabs, 3 runs (at most 112 atoms): from 38 s (1 face) to 4.4 min (13 faces) on 16 vCPUs (Intel Xeon), summing to 6.0 min.", "r²SCAN relaxation in a fixed cell, 4 runs (cell with vacuum): from 17 s (10 atoms, 64 k-points, 4 steps) to 3.3 min (60 atoms, 16 k-points, 5 steps) on 16 vCPUs (AMD EPYC), summing to 5.5 min.", "r²SCAN single point, 7 runs: from 12 s (10 atoms, 1,008 k-points) to 2.8 min (60 atoms, 30 k-points, cell with vacuum) on 16 vCPUs (AMD EPYC), summing to 7.2 min.", "r²SCAN single point (10 atoms, 144 k-points, cell with vacuum): 26 s on 4 vCPUs (AMD EPYC).", "Together these used 5.0 vCPU-hours.", "These runs were for 4 cuts of its faces together."]}}